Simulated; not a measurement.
{"formula": "Y8Zn2S", "space_group": "C2/m", "property": "Bader charges", "method": {"name": "r²SCAN, with Bader's analysis of the density", "program": "our DFT code", "known_error": "In our tests on over 100 crystals, our DFT code's and VASP's mean charges of an element differed by 0.01 e in the median, and by about 0.3 e at most, in perchlorates, where our DFT code's match a calculation with all the electrons."}, "notes": ["Sites are numbered by element in the order of the structure's list, and are given only where an element's atoms differ by 0.05 e or more.", "A Bader charge is not an oxidation state: in a salt it's usually smaller, and in an alloy it also counts how the atoms share the space.", "Our own script averages the atoms' charges, and gives any maximum of the density on a bond between two like atoms of a non-metal or metalloid to those atoms.", "Electrons between the atoms, as in an electride, count as an atom's unless the density has a maximum there.", "The remaining notes are on the crystal's structure and ground state.", "r²SCAN can give a metal moments that are too large, or that the real one lacks, and can choose the wrong order."], "caution": "The crystal's structure or ground state is in some doubt; see the notes after the results.", "structure": {"cell": {"a": 17.949, "b": 3.769, "c": 9.166, "beta": 95.61}, "sites": [["Y", "4i", 0.0942, 0, 0.5345], ["Y", "4i", 0.1554, 0, 0.0025], ["Y", "4i", 0.2844, 0, 0.6656], ["Y", "4i", 0.4862, 0, 0.7833], ["Zn", "4i", 0.3311, 0, 0.2407], ["S", "2a", 0, 0, 0]], "relaxed_in": "r²SCAN", "starting_structure": "a calculated one from the Alexandria database"}, "values": {"mean_charges_e": {"Y": 0.77, "Zn": -2.16, "S": -1.76}, "charges_of_unlike_sites_e": {"Y1": 0.24, "Y2": 1.17, "Y3": 0.55, "Y4": 1.11}, "mean_basin_volumes_Å3": {"Y": 26.2, "Zn": 35.5, "S": 27.2}, "electrons_outside_the_atoms_per_formula_unit": 0.07}, "ground_state": {"method": "r²SCAN", "program": "our DFT code", "energy_above_hull_meV_per_atom": 53, "magnetic_order": "antiferromagnetic", "kind_of_order_is_decided_in_this_method": false}, "notes_on_the_results": {"notes": ["The density has maxima away from the nuclei, whose 0.07 electrons per formula unit belong to no atom.", "The remaining notes are on the crystal's structure and ground state.", "The magnetic order is undecided, since the lowest states are too close to rank with confidence."]}, "run_times": {"this_property": ["Our DFT code, r²SCAN single point with Bader charges (11 atoms, 320 k-points, spin-polarised): 2.3 min on 16 vCPUs (AMD EPYC)."]}}